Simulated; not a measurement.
{"formula": "K2SrUTe4", "space_group": "P2/m", "property": "electric field gradients and quadrupole couplings", "method": {"name": "r²SCAN+rVV10", "program": "dft", "known_error": "In our tests on 74 crystals, none a known magnet or with a U, 83 quadrupole couplings lay typically 10% from the measured ones, but small ones can be far off, and in four salts with nearly degenerate d orbitals Fe's Mössbauer splittings were mostly 1.6 to 3 times too large."}, "notes": ["The gradients are for atoms at rest. Vzz is the tensor's principal value of largest size. A coupling is the size of eQVzz/h, for the isotope's tabulated quadrupole moment Q (Stone, IAEA, INDC(NDS)-0833, 2021). A site's number counts its element's sites in the structure's order.", "Spin–orbit coupling is left out, which can move the gradients at and beside U and Te. In our tests it moved some heavy elements' by next to nothing, and Bi's in Bi₂Se₃ by over half.", "The gradients are those of the magnetic state, whose order, uneven filling of the orbitals or slight distortion can give a site a gradient or an asymmetry that the structure's symmetry forbids. Where it makes a site's atoms differ, the largest is given. An NQR line leaves out the hyperfine field of that order, which would split it.", "The remaining notes are on the crystal's structure and ground state.", "A partly filled 5f shell has several states in r²SCAN, and a calculation can end in one that is up to 0.1 eV per atom above the lowest, with another gap and another ranking of the magnetic orders.", "The ground state's moments on uranium are the spins alone, without the orbital moments that spin–orbit coupling brings. The real moments on uranium, and their order, may be quite different, or they may vanish.", "Spin–orbit coupling, which is left out, splits the 5f bands of uranium, and may change the band gap markedly.", "r²SCAN+rVV10 can choose the wrong magnetic order, or give one to a crystal that really has none."], "caution": "Some of these results are doubtful; see the notes after them.", "values": {"sites": {"K1": {"Vzz_1e21_V_per_m2": -0.58, "asymmetry": 0.22, "Vzz_axis": "at 44° to its shortest bond (to Te)", "isotope": "39K", "quadrupole_coupling_size_MHz": 0.847, "highest_NQR_line_MHz": 0.427}, "K2": {"Vzz_1e21_V_per_m2": -0.82, "asymmetry": 0.43, "Vzz_axis": "at 45° to its shortest bond (to Te)", "isotope": "39K", "quadrupole_coupling_size_MHz": 1.19, "highest_NQR_line_MHz": 0.612}, "Sr": {"Vzz_1e21_V_per_m2": 1.51, "asymmetry": 0.83, "isotope": "87Sr", "quadrupole_coupling_size_MHz": 11.1, "highest_NQR_line_MHz": 1.75}, "U": {"Vzz_1e21_V_per_m2": null}, "Te1": {"Vzz_1e21_V_per_m2": 6.1, "asymmetry": 0.53}, "Te2": {"Vzz_1e21_V_per_m2": -5.63, "asymmetry": 0.05}}}, "structure": {"cell": {"a": 8.042, "b": 4.644, "c": 8.466, "beta": 108.12}, "sites": [["K", "1a", 0, 0, 0], ["K", "1e", 0.5, 0.5, 0], ["Sr", "1f", 0, 0.5, 0.5], ["U", "1g", 0.5, 0, 0.5], ["Te", "2m", 0.2628, 0, 0.718], ["Te", "2n", 0.2777, 0.5, 0.2858]], "relaxed_in": "r²SCAN+rVV10", "starting_structure": "a calculated one from the Alexandria database"}, "ground_state": {"method": "r²SCAN+rVV10", "program": "dft", "energy_above_hull_meV_per_atom": 8, "magnetic_order": "ferromagnetic"}, "notes_on_the_results": {"notes": ["In 10²¹ V/m², Vzz comes out as −6.04 (asymmetry 0.55) at U. That isn't given as a value, since the f shell may be partly filled, and this calculation can't be relied on for which of its orbitals are filled.", "Where the asymmetry is near 1, Vzz's sign and axis say little.", "The remaining notes are on the crystal's structure and ground state.", "In r²SCAN+rVV10, a gap as narrow as this crystal's is often half the real one, or less."]}, "run_times": {"this_property": ["r²SCAN+rVV10 single point with electric field gradients (8 atoms, 288 k-points, spin-polarised): 12 min on 16 vCPUs (Intel Xeon)."]}}